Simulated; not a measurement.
{"formula": "Cs3CuCl5", "space_group": "I422", "property": "relaxed structure and formation energy", "method": {"name": "r²SCAN+U+rVV10 (U = 3 eV on Cu)", "program": "dft", "known_error": "On oxides, oxysalts and halides of mono- and divalent Cu in our tests, each left out of the fit of its elements' energies, it missed measured formation enthalpies by 0.02 eV per atom on average. Its competing phases and elements may have used any of our builds. Put on one zero, their energies agreed within 0.13 meV per atom in nine of ten, but about one magnetic run in fifty ended in another state."}, "notes": ["A learned potential took the relaxation's first steps, and DFT finished it. No distortion of lower symmetry was looked for, except any that an order of spins or orbitals brings, so the crystal may be unstable against one.", "The hull is built from a list of measured and predicted phases of these elements, in the same method. Most of those were relaxed by a learned potential and then loosely by DFT, which in a few left the potential's cell as it was.", "The energies of the metals with a U, and of O₂, F₂ and Cl₂, each have a shift that is fitted to measured formation enthalpies.", "A label such as Cs1 counts that element's sites, in the structure's order.", "The formation energy is relative to bcc Cs, Cu's fitted energy and Cl₂'s fitted energy.", "In our tests on five chlorides and bromides, the gap in r²SCAN with a U was up to 1.5 eV too narrow.", "r²SCAN+U+rVV10 can choose the wrong magnetic order, or give one to a crystal that really has none.", "With a U, an order of the d orbitals can distort a crystal far more than it really does."], "caution": "Some of these results are doubtful; see the notes after them.", "structure": {"cell": {"a": 9.043, "c": 14.68}, "sites": [["Cs", "2a", 0, 0, 0], ["Cs", "2b", 0, 0, 0.5], ["Cs", "8j", 0.1643, 0.6643, 0.25], ["Cu", "4c", 0, 0.5, 0], ["Cl", "4e", 0, 0, 0.2381], ["Cl", "16k", 0.1225, 0.3489, 0.4053]], "relaxed_in": "r²SCAN+U+rVV10 (U = 3 eV on Cu)", "before_relaxation": {"source": "a calculated one from the Alexandria database", "space_group": "I4/mcm", "cell": {"a": 9.36, "c": 14.915}, "sites": [["Cs", "4a", 0, 0, 0.25], ["Cs", "8h", 0.1677, 0.6677, 0], ["Cu", "4b", 0, 0.5, 0.25], ["Cl", "4c", 0, 0, 0], ["Cl", "16l", 0.1332, 0.6332, 0.3455]]}}, "values": {"formation_energy_eV_per_atom": -1.789, "energy_above_hull_meV_per_atom": 22, "band_gap_eV": 1.02, "gap_is_direct": false, "least_direct_gap_eV": 1.05, "density_g_per_cm3": 3.54, "volume_Å3_per_atom": 33.34, "magnetic_order": "ferromagnetic", "kind_of_order_is_decided_in_this_method": false, "net_moment_μB_per_formula_unit": 1.0, "dimensions_of_bonding": 3, "is_polar": false, "nearest_neighbours_Å": {"Cu–Cl": 2.24, "Cs–Cl": 3.38}, "neighbours": {"Cs1": "10 Cl (2 at 3.50 and 8 at 3.93 Å, the nearest two 180° apart)", "Cs2": "10 Cl (8 at 3.62 and 2 at 3.84 Å)", "Cs3": "8 Cl at 3.38 to 3.67 Å", "Cu": "4 Cl at 2.24 Å [CuCl₄ tetrahedron, angles 103 to 121°]", "Cl1": "6 Cs (4 at 3.38, 1 at 3.50 and 1 at 3.84 Å)", "Cl2": "1 Cu at 2.24 Å and 5 Cs at 3.42 to 3.93 Å"}, "lowest_mixture_of_other_formulas": [{"formula": "Cs2CuCl4", "space_group": "Cmce", "share_of_atoms": 0.778, "formation_energy_eV_per_atom": -1.675, "structure_is_by_analogy": true}, {"formula": "CsCl", "space_group": "Pm-3m", "share_of_atoms": 0.222, "formation_energy_eV_per_atom": -2.285, "structure_is_from": "the Materials Project"}], "energy_above_that_mixture_meV_per_atom": 22}, "notes_on_the_results": {"notes": ["The lowest orders that were compared lie within 1 meV per magnetic atom of each other, so in this method the crystal would order only below about 10 K, if at all, unless other pairs of spins couple more strongly.", "The crystal's relaxation began in space group I4/mcm with 18 atoms in the primitive cell, and didn't keep that symmetry.", "The Cs₂CuCl₄ in the mixture lies 11 meV per atom below a measured form, which is in space group Pnma (COD 4124510).", "No other structure of this formula was found to lie lower.", "The magnetic order is undecided, since the lowest states are too close to rank with confidence.", "Occupations of the d shells' natural orbitals, out of 1 for each spin, with U = 3 eV on Cu: Cu, majority 1.00 × 4, 0.99 and minority 1.00 × 4, 0.41.", "The electrons with a U may settle in several states, and this is the lowest that a search found in this cell. The orbitals with a U have less symmetry than the starting structure, and the atoms were free to follow.", "The band gap runs from the top of the valence bands at Γ in the majority spin to the bottom of the conduction bands at the zone-boundary point k = (0, 0, 1) in the other. The least direct gap within one spin lies at the zone-boundary point k = (0, 0, 1). Here k is in the reciprocal axes of the conventional cell."]}, "run_times": {"relaxation_and_ground_state": ["The learned potential PET-MAD, first guess at the structure, which DFT may not use (18 atoms): 13 s on 4 vCPUs (Intel Xeon).", "r²SCAN+U+rVV10 single point (18 atoms, 16 k-points, spin-polarised): 85 s on 4 vCPUs (Intel Xeon 6975P-C).", "r²SCAN+U+rVV10 search for the lowest filling of the orbitals, 2 runs (18 atoms, 9 k-points, spin-polarised, light settings): 54 s to 14 min each on 4 vCPUs (Intel Xeon).", "r²SCAN+U+rVV10 search for the lowest filling of the orbitals (18 atoms, 9 k-points, spin-polarised, light settings): 3 s on one H100 GPU.", "r²SCAN+U+rVV10 single point, 15 runs: from 10 s (18 atoms, 16 k-points, spin-polarised, light settings) to 1.8 min (18 atoms, 4×4×4 k-mesh, spin-polarised) on 4 vCPUs, summing to 9.3 min.", "r²SCAN+U+rVV10 single point, 4 runs (spin-polarised): from 8 s (36 atoms, 8 k-points, light settings) to 76 s (36 atoms, 32 k-points) on 16 vCPUs (AMD EPYC), summing to 1.7 min.", "r²SCAN+U+rVV10 single point (36 atoms, 16 k-points, spin-polarised, light settings): 4 s on one H100 GPU.", "r²SCAN+U+rVV10 relaxation (18 atoms, 32 k-points, spin-polarised, 6 steps): 20 s on 16 vCPUs (AMD EPYC).", "r²SCAN+U+rVV10 relaxation (18 atoms, 16 k-points, spin-polarised, 2 steps): 4 s on one H100 GPU.", "r²SCAN+U+rVV10 single point with band energies, 2 runs (18 atoms, 4×4×4 k-mesh, spin-polarised): 76 s (bands at 22 k-points) and 86 s (bands at 37 k-points) on 16 vCPUs (AMD EPYC).", "Together these used 3.0 vCPU-hours and 11 s of an H100."]}}